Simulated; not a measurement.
{"formula": "Sc8AsTe4Se3", "space_group": "R-3m", "property": "relaxed structure and formation energy", "method": {"name": "r²SCAN", "program": "dft", "known_error": "On compounds other than oxides and halides in our tests, it missed measured formation enthalpies by 0.06 eV per atom and volumes by 1.6% on average. Its competing phases and elements may have used any of our builds. Put on one zero, their energies agreed within 0.13 meV per atom in nine of ten, but about one magnetic run in fifty ended in another state."}, "notes": ["A learned potential took the relaxation's first steps, and DFT finished it. No distortion of lower symmetry was looked for, except any that an order of spins or orbitals brings, so the crystal may be unstable against one.", "The values with spin–orbit coupling rest on a further run, with no atom moved. All the others leave it out.", "The hull is built from a list of measured and predicted phases of these elements, in the same method. Most of those were relaxed by a learned potential and then loosely by DFT, which in a few left the potential's cell as it was.", "In our tests the cohesive energies of 22 transition metals missed by 0.4 eV per atom on average, and a compound carries its elements' errors in proportion.", "The states at the Fermi level are averaged over about 0.1 eV.", "A label such as Sc1 counts that element's sites, in the structure's order.", "Our list of phases has no other structure of this formula, so none was compared."], "structure": {"cell": {"a": 7.979, "c": 19.931}, "sites": [["Sc", "6c", 0, 0, 0.2628], ["Sc", "18h", 0.1634, 0.8366, 0.0703], ["As", "3a", 0, 0, 0], ["Te", "3b", 0, 0, 0.5], ["Te", "9d", 0.5, 0, 0.5], ["Se", "9e", 0.5, 0, 0]], "relaxed_in": "r²SCAN", "before_relaxation": {"source": "a calculated one from the Alexandria database", "space_group": "R-3m", "cell": {"a": 7.999, "c": 19.937}, "sites": [["Sc", "6c", 0, 0, 0.2628], ["Sc", "18h", 0.1638, 0.8362, 0.0705], ["As", "3a", 0, 0, 0], ["Te", "3b", 0, 0, 0.5], ["Te", "9d", 0.5, 0, 0.5], ["Se", "9e", 0.5, 0, 0]]}}, "values": {"formation_energy_eV_per_atom": -1.548, "energy_above_hull_meV_per_atom": 47, "cohesive_energy_eV_per_atom": 4.78, "band_gap_eV": 0.0, "states_at_fermi_level_per_eV_per_atom": 0.48, "unenhanced_sommerfeld_coefficient_mJ_per_K2_per_mol_of_atoms": 1.14, "density_g_per_cm3": 5.36, "volume_Å3_per_atom": 22.89, "magnetic_order": "none", "formation_energy_with_spin_orbit_eV_per_atom": -1.543, "band_gap_with_spin_orbit_eV": 0.0, "states_at_fermi_level_with_spin_orbit_per_eV_per_atom": 0.48, "dimensions_of_bonding": 3, "is_polar": false, "nearest_neighbours_Å": {"Sc–As": 2.66, "Sc–Se": 2.7, "Sc–Te": 2.98}, "neighbours": {"Sc1": "3 Se at 2.70 Å, 3 Te at 3.00 Å and 3 Sc at 3.66 Å [ScSe₃Te₃ octahedron, angles 84 to 95°]", "Sc2": "1 As at 2.66 Å, 2 Se at 2.72 Å, 3 Te (2 at 2.98 and 1 at 3.03 Å) and 3 Sc (2 at 3.60 and 1 at 3.66 Å) [ScAsSe₂Te₃ octahedron, angles 83 to 96°]", "As": "6 Sc at 2.66 Å", "Te1": "6 Sc at 3.03 Å", "Te2": "6 Sc (4 at 2.98 and 2 at 3.00 Å)", "Se": "6 Sc (2 at 2.70 and 4 at 2.72 Å)"}, "lowest_mixture_of_other_formulas": [{"formula": "Sc2TeSe", "space_group": "P6_3/mmc", "share_of_atoms": 0.75, "formation_energy_eV_per_atom": -1.611, "structure_is_by_analogy": true}, {"formula": "Sc2AsTe", "space_group": "P6_3/mmc", "share_of_atoms": 0.25, "formation_energy_eV_per_atom": -1.547, "structure_is_by_analogy": true}], "energy_above_that_mixture_meV_per_atom": 47}, "notes_on_the_results": {"notes": ["Through its 3 Te and 3 Se, Sc1 shares edges with 12 Sc, and corners with 6 Sc (Sc–Se/Te–Sc 180°). Through its 1 As, 3 Te and 2 Se, Sc2 shares edges with 12 Sc, and corners with 6 Sc (Sc–As/Se/Te–Sc 180°).", "The formation energy is relative to hcp Sc (ferromagnetic in r²SCAN, unlike the real metal; the moments lower that metal by about 40 meV per Sc atom), black As (not its usual form), trigonal Te and trigonal Se.", "No lower state came from starting with parallel or opposed spins."]}, "run_times": {"relaxation_and_ground_state": ["The learned potential PET-MAD, first guess at the structure, which DFT may not use (16 atoms): 20 s on 4 vCPUs (AMD EPYC).", "r²SCAN single point, 3 runs (16 atoms): from 14 s (98 k-points, light settings) to 19 s (3×3×3 k-mesh, spin-polarised) on 4 vCPUs (AMD EPYC), summing to 50 s.", "r²SCAN single point, 9 runs: from 10 s (16 atoms, 108 k-points, spin-polarised, light settings) to 18 s (16 atoms, 700 k-points) on 16 vCPUs (AMD EPYC), summing to 1.9 min.", "r²SCAN relaxation (16 atoms, 5×5×5 k-mesh, 4 steps): 11 s on 16 vCPUs (AMD EPYC).", "r²SCAN single point with band energies (16 atoms, 5×5×5 k-mesh, bands at 90 k-points): 19 s on 16 vCPUs (AMD EPYC).", "r²SCAN single point with density of states (16 atoms, 4×4×4 k-mesh, 8×8×8 k-mesh for the density of states): 11 s on 16 vCPUs (AMD EPYC).", "r²SCAN+SOC single point with density of states (16 atoms, 4×4×4 k-mesh, 8×8×8 k-mesh for the density of states): 46 s on 16 vCPUs (AMD EPYC).", "Together these used 59 vCPU-minutes."]}}